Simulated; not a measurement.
{"formula": "Sr3In2P4", "space_group": "Pnnm", "property": "surface energy and band edges", "of": {"face": "(1 1 0)", "termination": "P, with In at 0.25 Å, Sr at 0.64 Å and P at 1.64 Å beneath it as cut"}, "method": {"name": "r²SCAN+rVV10 on a slab, with HSE06 for the band edges that are marked so", "program": "dft", "known_error": "In our tests on ten faces, ionisation energies were on average 0.4 eV off in HSE06 and 0.8 in r²SCAN, and up to 1.1 and 1.7 too low (MgO), and seven faces' affinities 0.3 and 0.4 eV off on average, and up to 0.9 and 1.2; the surface energy is untested."}, "notes": ["The band edges are the crystal's own, and leave out the face's states in the gap.", "The cut isn't flat, but goes round some atoms.", "The slab is bare and stoichiometric. A learned potential (PET-OMat) chose its cut and starting positions, from which r²SCAN+rVV10 relaxed it, with its middle held. A reconstruction may have been missed."], "caution": "The crystal's structure or ground state is in some doubt; see the notes after the results.", "structure": {"cell": {"a": 6.849, "b": 16.289, "c": 4.297}, "sites": [["Sr", "2a", 0, 0, 0], ["Sr", "4g", 0.2883, 0.1985, 0], ["In", "4g", 0.1341, 0.4146, 0], ["P", "4g", 0.2388, 0.5676, 0], ["P", "4g", 0.2453, 0.8339, 0]], "relaxed_in": "r²SCAN+rVV10", "starting_structure": "a calculated one from the Materials Project", "slab": {"atoms": 54, "thickness_A": 18.9, "surface_cell": {"a": 4.3, "b": 17.67, "gamma": 90.0}}}, "values": {"surface_energy_J_per_m2": 0.86, "ionisation_energy_eV": 4.39, "electron_affinity_eV": 3.41, "ionisation_energy_hse06_eV": 4.55, "electron_affinity_hse06_eV": 3.22, "gap_at_face_eV": 0.69, "filled_surface_states_above_valence_top_eV": 0.29, "tensile_surface_stress_averaged_over_directions_N_per_m": 0.1, "outer_atoms_move_out_from_slab_middle_A": {"P": -0.14}}, "ground_state": {"method": "r²SCAN+rVV10", "program": "dft", "energy_above_hull_meV_per_atom": 0, "magnetic_order": "none"}, "notes_on_the_results": {"notes": ["The cut breaks 5.3 In–P (2.57 to 2.59 Å) and 5.3 Sr–P (3.18 to 3.24 Å) bonds per nm², besides 2.6 Sr–P (3.69 Å) contacts, for the two new faces together.", "The remaining notes are on the crystal's structure and ground state.", "Learned potentials relaxed some other structures of this formula and put them higher, and DFT didn't calculate them, so one may still be lower.", "At its size, the gap in r²SCAN+rVV10 is typically 20 to 40% too narrow, by our tests, and can be under half the real one."]}, "run_times": {"this_property": ["The learned potential PET-OMat, first guess at the structure, which DFT may not use (18 atoms): 10 s on 4 vCPUs (Intel Xeon).", "The learned potential PET-OMat, screening and relaxations of candidate slabs, 3 runs (at most 128 atoms): from 37 s (1 face) to 11 min (13 faces) on 16 vCPUs (AMD EPYC), summing to 13 min.", "r²SCAN+rVV10 relaxation in a fixed cell, 6 runs (cell with vacuum): from 17 s (18 atoms, 24 k-points, 4 steps) to 1.7 min (108 atoms, 6 k-points, 4 steps) on 16 vCPUs (AMD EPYC), summing to 5.2 min.", "r²SCAN+rVV10 single point, 11 runs: from 7 s (18 atoms, 105 k-points) to 98 s (108 atoms, 8 k-points, cell with vacuum) on 16 vCPUs (AMD EPYC), summing to 5.6 min.", "r²SCAN+rVV10 single point (18 atoms, 12 k-points, cell with vacuum): 22 s on 4 vCPUs (AMD EPYC).", "r²SCAN+rVV10 single point with band energies, 3 runs (cell with vacuum): from 65 s (36 atoms, 35 k-points, bands at 26 k-points) to 3.2 min (108 atoms, 8 k-points, bands at 14 k-points) on 16 vCPUs (AMD EPYC), summing to 6.1 min.", "r²SCAN+rVV10 single point with band energies, 2 runs (18 atoms, bands at 1 k-point): 17 s (30 k-points) and 23 s (64 k-points) on 4 vCPUs (AMD EPYC).", "HSE06 single point with band energies (18 atoms, 30 k-points, bands at 1 k-point): 26 s on 32 vCPUs (AMD EPYC).", "HSE06 single point, 3 runs (cell with vacuum): from 32 s (18 atoms, 12 k-points) to 2.1 min (72 atoms, 2 k-points) on 16 vCPUs (AMD EPYC), summing to 4.2 min.", "Together these used 9.5 vCPU-hours.", "These runs were for 3 cuts of its faces together."]}}